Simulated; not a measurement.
{"formula": "MnVO3", "space_group": "Cmcm", "property": "refractive index and optical absorption", "method": {"name": "r²SCAN+U by independent particles, moved to HSE06's gap, without excitons, local fields, phonons or spin–orbit coupling", "program": "dft", "known_error": "We have no test on magnets, and in our tests on 54 other crystals with direct gaps over 1.2 eV, it missed the refractive index measured below the gap by 3% on average."}, "notes": ["In a magnet one shift for all transitions is crude, and those within an ion's own shell, which colour many such crystals, are missing.", "The onsets share the error of HSE06's gap. In our tests on 44 magnetic insulators of 3d metals, HSE06 missed the measured gap, mostly an edge of absorption, by 0.7 eV on average, and was usually too wide.", "Coordinates of k are in the reciprocal axes of the conventional cell.", "The remaining notes are on the crystal's structure and ground state.", "In our tests on oxides, the gap in r²SCAN with a U missed measured ones by 0.5 eV on average, and was about as often too wide as too narrow.", "r²SCAN+U can choose the wrong magnetic order, or give one to a crystal that really has none."], "values": {"refractive_index_at_long_wavelengths": 1.95, "electronic_permittivity": 3.79, "refractive_index_at_589_nm": 2.02, "refractive_index_at_589_nm_by_polarisation": {"along a": 1.92, "along b": 2.15, "along c": 1.99}, "birefringence_at_long_wavelengths": 0.214, "birefringence_at_589_nm": 0.233, "abbe_number": 17, "onset_of_direct_absorption_at_1_per_μm_eV": 3.54, "onset_above_band_gap_eV": 0.2, "onset_of_direct_absorption_at_10_per_μm_eV": 3.69, "direct_absorption_at_589_nm_per_μm": 0, "efficiency_of_an_ideal_solar_cell_0.5_μm_thick_by_direct_absorption_percent": 1.1}, "structure": {"cell": {"a": 5.363, "b": 10.479, "c": 5.275}, "sites": [["Mn", "4c", 0, 0.0848, 0.25], ["V", "4c", 0, 0.4325, 0.25], ["O", "4c", 0, 0.2741, 0.25], ["O", "8e", 0.2676, 0, 0]], "relaxed_in": "r²SCAN+U (U = 1.7 eV on Mn and 1 eV on V)", "starting_structure": "a calculated one from the Alexandria database"}, "ground_state": {"method": "r²SCAN+U", "program": "dft", "energy_above_hull_meV_per_atom": 8, "magnetic_order": "ferromagnetic"}, "notes_on_the_results": {"notes": ["Every transition is moved up by 1.22 eV, which makes the least direct gap 3.49 eV, as in HSE06. The band gap in HSE06 is 3.34 eV, and without phonons nothing is absorbed between the two.", "The transition across r²SCAN+U's least direct gap, at a point near k = (0.59, 0.01, 0), is weak: its Kane energy 2|p|²/m is 0.02 eV, as a mean over polarisations (0.00 along a, 0.05 along b and 0.00 along c). The first transition at that point whose mean Kane energy is 1 eV or more lies 1.37 eV higher.", "Some polarisation reaches 1 per μm at 3.53 eV, and at 3.64 eV all of them do, a spread of 0.11 eV. By axis, it is first reached at 3.59 eV along a, 3.64 eV along b and 3.53 eV along c.", "Up to 10 eV, the mean ε₂, smoothed by 0.1 eV, has peaks of 1.8 at 4.1 eV, 3.5 at 5.5 eV, 4.4 at 7.6 eV and 4.2 at 8.8 eV.", "The remaining notes are on the crystal's structure and ground state.", "The crystal's relaxation began in space group P-1 with 10 atoms in the primitive cell, and ended within 0.03 Å of the higher symmetry of space group Cmcm."]}, "run_times": {"this_property": ["HSE06 single point with band energies (10 atoms, 48 k-points, bands at 6 k-points, spin-polarised): 14 s on 16 vCPUs (AMD EPYC).", "r²SCAN+U single point with independent-particle optics (10 atoms, 288 k-points, 104 bands, k·p interpolation between the k-points, spin-polarised): 48 s on 16 vCPUs (Intel Xeon).", "r²SCAN+U single point with independent-particle optics (10 atoms, 288 k-points, 1 k-point for the optics, 36 empty bands, spin-polarised): 66 s on 16 vCPUs (Intel Xeon).", "Together these used 34 vCPU-minutes."]}}